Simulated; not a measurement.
{"material": "amorphous La₀.₇Mg₀.₃O₁.₃₅ on GaN", "family": "amorphous insulators on GaN and silicon carbide", "design": {"channel": "GaN", "host": "La", "guest": "Mg", "share": 0.3, "nitrogen": 0}, "what": "one periodic stack of amorphous La₀.₇Mg₀.₃O₁.₃₅ and GaN(0001), with two interfaces", "formula": "Ga120La30Mg13H18N120O67", "method": "Quenched from the melt with the learned potential PET-MAD, and partly relaxed in r²SCAN with the channel's inner planes held. The barriers use this stack's line-up, HSE06 edges for the channel, and dielectric-dependent PBE0 edges for the vibrating glass. The channel is two mirrored halves, whose backs are capped with hydrogen and face each other across a gap.", "check_against_measurements": {"summary": "Barriers for holes were compared with 18 photoemission values from three groups, mostly of simple oxides on GaN. A change of insulator within one group's values was 0.63 eV off, against 1.03 eV for predicting no change, but among the metal oxides alone it was hardly better than predicting no change. Barriers for electrons failed the same check (1.6 eV off, no better than no change), and oxynitrides, the interface's own dipole and the other properties are unchecked.", "properties": {"barrier for holes": {"bar": "missed, with an error in a change of 0.63 eV, where 0.5 was allowed and predicting no change gives 1.03", "least_change_taken_as_resolved": "0.65 eV"}}, "failed": {"barrier for electrons": "an error in a change of 1.63 eV, against a bar of 0.50 and 1.60 for predicting no change"}}, "known_limit": "Against 12 measured cases on GaN and SiC, ten of this method's conduction edges were within about 0.8 eV, as often high as low. MgO's was about 3 eV too low, and that of an oxide of Al and Ti 1.5 eV too high. So a change in the barrier for electrons between insulators was no better than predicting none.", "caveats": ["By our own rule, a cell is partly crystallised if its cations' strongest Bragg peak is over half a perfect crystal's. Glassy ones have 0.15 to 0.4 of it, and some lie between.", "The hybrid's gaps of these glasses can miss those of real films by about 2 eV either way. Silica's is 9.9 eV against a measured 8.9 (Afanas'ev and Stesmans, 2000), and MgO's barriers on GaN are 2.3 eV for holes and 0.1 for electrons, against a measured 1.2 and 2.8 (Supardan and colleagues, 2019)."], "against_photoemission": "This very pair wasn't compared. In the check's La₂O₃ on GaN, the barrier for holes is 0.97 eV below one group's measured value. This design may miss by another amount.", "quench_ps": 13.8, "partly_crystallised": false, "strongest_bragg_peak_of_the_cations": 0.373, "barriers_ev": {"electrons": 1.556, "holes": 0.478}, "r2scan_gap_at_one_k_point_ev": 2.101, "largest_force_left_ev_angstrom": 0.096, "structure_from_learned_potential": {"lattice_angstrom": [[9.567, 5.524, 0.0], [-9.567, 5.524, 0.0], [0.0, 0.0, 47.302]], "sites_fractional": [["Ga", 0.9943, 0.4993, 0.5964], ["Ga", 0.1662, 0.8363, 0.5948], ["Ga", 0.003, 0.0025, 0.5923], ["Ga", 0.1602, 0.332, 0.5919], ["Ga", 0.3283, 0.6616, 0.5845], ["Ga", 0.332, 0.1679, 0.5939], ["Ga", 0.4999, 0.4997, 0.5954], ["Ga", 0.6638, 0.8304, 0.5824], ["Ga", 0.4981, 0.9962, 0.5945], ["Ga", 0.6644, 0.3328, 0.5936], ["Ga", 0.8353, 0.6757, 0.594], ["Ga", 0.8301, 0.1677, 0.5963], ["N", 0.1631, 0.6665, 0.5805], ["N", 0.3344, 0.0006, 0.5805], ["N", 0.1661, 0.1687, 0.5786], ["N", 0.3343, 0.4983, 0.5788], ["N", 0.4957, 0.8305, 0.5778], ["N", 0.4986, 0.3346, 0.58], ["N", 0.6626, 0.6626, 0.5786], ["N", 0.8308, 0.0008, 0.5798], ["N", 0.6639, 0.1636, 0.5805], ["N", 0.8318, 0.5046, 0.5809], ["N", 0.0023, 0.8353, 0.5792], ["N", 0.9925, 0.3327, 0.5801], ["Ga", 0.1627, 0.6664, 0.538], ["Ga", 0.3333, 0.0005, 0.539], ["Ga", 0.1675, 0.167, 0.538], ["Ga", 0.334, 0.4973, 0.5373], ["Ga", 0.4987, 0.835, 0.5358], ["Ga", 0.4998, 0.3328, 0.5388], ["Ga", 0.6662, 0.6624, 0.5371], ["Ga", 0.8367, 0.0041, 0.5375], ["Ga", 0.6669, 0.1667, 0.5391], ["Ga", 0.8331, 0.5002, 0.5393], ["Ga", 0.0003, 0.8334, 0.5383], ["Ga", 0.9984, 0.3335, 0.5389], ["N", 0.0, 0.5, 0.5247], ["N", 0.1667, 0.8333, 0.5247], ["N", 0.0, 0.0, 0.5247], ["N", 0.1667, 0.3333, 0.5247], ["N", 0.3333, 0.6667, 0.5247], ["N", 0.3333, 0.1667, 0.5247], ["N", 0.5, 0.5, 0.5247], ["N", 0.6667, 0.8333, 0.5247], ["N", 0.5, 0.0, 0.5247], ["N", 0.6667, 0.3333, 0.5247], ["N", 0.8333, 0.6667, 0.5247], ["N", 0.8333, 0.1667, 0.5247], ["Ga", 0.0, 0.5, 0.4833], ["Ga", 0.1667, 0.8333, 0.4833], ["Ga", 0.0, 0.0, 0.4833], ["Ga", 0.1667, 0.3333, 0.4833], ["Ga", 0.3333, 0.6667, 0.4833], ["Ga", 0.3333, 0.1667, 0.4833], ["Ga", 0.5, 0.5, 0.4833], ["Ga", 0.6667, 0.8333, 0.4833], ["Ga", 0.5, 0.0, 0.4833], ["Ga", 0.6667, 0.3333, 0.4833], ["Ga", 0.8333, 0.6667, 0.4833], ["Ga", 0.8333, 0.1667, 0.4833], ["N", 0.1667, 0.6667, 0.4698], ["N", 0.3333, 1.0, 0.4698], ["N", 0.1667, 0.1667, 0.4698], ["N", 0.3333, 0.5, 0.4698], ["N", 0.5, 0.8333, 0.4698], ["N", 0.5, 0.3333, 0.4698], ["N", 0.6667, 0.6667, 0.4698], ["N", 0.8333, 1.0, 0.4698], ["N", 0.6667, 0.1667, 0.4698], ["N", 0.8333, 0.5, 0.4698], ["N", 0.0, 0.8333, 0.4698], ["N", 1.0, 0.3333, 0.4698], ["Ga", 0.1667, 0.6667, 0.4284], ["Ga", 0.3333, 1.0, 0.4284], ["Ga", 0.1667, 0.1667, 0.4284], ["Ga", 0.3333, 0.5, 0.4284], ["Ga", 0.5, 0.8333, 0.4284], ["Ga", 0.5, 0.3333, 0.4284], ["Ga", 0.6667, 0.6667, 0.4284], ["Ga", 0.8333, 1.0, 0.4284], ["Ga", 0.6667, 0.1667, 0.4284], ["Ga", 0.8333, 0.5, 0.4284], ["Ga", 0.0, 0.8333, 0.4284], ["Ga", 1.0, 0.3333, 0.4284], ["N", 0.0, 0.5, 0.4149], ["N", 0.1667, 0.8333, 0.4149], ["N", 0.0, 0.0, 0.4149], ["N", 0.1667, 0.3333, 0.4149], ["N", 0.3333, 0.6667, 0.4149], ["N", 0.3333, 0.1667, 0.4149], ["N", 0.5, 0.5, 0.4149], ["N", 0.6667, 0.8333, 0.4149], ["N", 0.5, 0.0, 0.4149], ["N", 0.6667, 0.3333, 0.4149], ["N", 0.8333, 0.6667, 0.4149], ["N", 0.8333, 0.1667, 0.4149], ["Ga", 0.0, 0.5, 0.3735], ["Ga", 0.1667, 0.8333, 0.3735], ["Ga", 0.0, 0.0, 0.3735], ["Ga", 0.1667, 0.3333, 0.3735], ["Ga", 0.3333, 0.6667, 0.3735], ["Ga", 0.3333, 0.1667, 0.3735], ["Ga", 0.5, 0.5, 0.3735], ["Ga", 0.6667, 0.8333, 0.3735], ["Ga", 0.5, 0.0, 0.3735], ["Ga", 0.6667, 0.3333, 0.3735], ["Ga", 0.8333, 0.6667, 0.3735], ["Ga", 0.8333, 0.1667, 0.3735], ["N", 0.1667, 0.6667, 0.36], ["N", 0.3333, 1.0, 0.36], ["N", 0.1667, 0.1667, 0.36], ["N", 0.3333, 0.5, 0.36], ["N", 0.5, 0.8333, 0.36], ["N", 0.5, 0.3333, 0.36], ["N", 0.6667, 0.6667, 0.36], ["N", 0.8333, 1.0, 0.36], ["N", 0.6667, 0.1667, 0.36], ["N", 0.8333, 0.5, 0.36], ["N", 0.0, 0.8333, 0.36], ["N", 1.0, 0.3333, 0.36], ["H", 0.3333, 1.0, 0.3384], ["H", 0.1667, 0.1667, 0.3384], ["H", 0.3333, 0.5, 0.3384], ["H", 0.5, 0.8333, 0.3384], ["H", 0.6667, 0.6667, 0.3384], ["H", 0.6667, 0.1667, 0.3384], ["H", 0.8333, 0.5, 0.3384], ["H", 0.0, 0.8333, 0.3384], ["H", 1.0, 0.3333, 0.3384], ["Ga", 0.0035, 0.4968, 0.0002], ["Ga", 0.1722, 0.8317, 0.0012], ["Ga", 0.9997, 0.9918, 0.9955], ["Ga", 0.1727, 0.3309, 0.9969], ["Ga", 0.3343, 0.6649, 0.0099], ["Ga", 0.3328, 0.1593, 0.0012], ["Ga", 0.5092, 0.4963, 0.0006], ["Ga", 0.6681, 0.8282, 0.9981], ["Ga", 0.5031, 0.9971, 0.0], ["Ga", 0.6665, 0.3227, 0.002], ["Ga", 0.837, 0.658, 0.0001], ["Ga", 0.8429, 0.1674, 0.9987], ["N", 0.1664, 0.6624, 0.0153], ["N", 0.338, 0.9968, 0.0147], ["N", 0.1644, 0.1614, 0.0118], ["N", 0.3389, 0.4978, 0.0129], ["N", 0.5043, 0.8307, 0.014], ["N", 0.4996, 0.3274, 0.0144], ["N", 0.6726, 0.6655, 0.0131], ["N", 0.8353, 0.9949, 0.0115], ["N", 0.672, 0.1585, 0.0139], ["N", 0.8349, 0.4922, 0.0143], ["N", 0.0021, 0.8295, 0.0127], ["N", 0.009, 0.3332, 0.0129], ["Ga", 0.164, 0.6661, 0.0566], ["Ga", 0.3342, 0.9999, 0.0554], ["Ga", 0.1652, 0.1652, 0.0538], ["Ga", 0.3334, 0.4964, 0.0556], ["Ga", 0.5036, 0.8361, 0.0559], ["Ga", 0.4999, 0.3322, 0.0554], ["Ga", 0.668, 0.6673, 0.0546], ["Ga", 0.8344, 0.9996, 0.0536], ["Ga", 0.668, 0.1657, 0.055], ["Ga", 0.8335, 0.4993, 0.0552], ["Ga", 0.9998, 0.8338, 0.0543], ["Ga", 0.0011, 0.333, 0.0543], ["N", 0.0, 0.5, 0.0684], ["N", 0.1667, 0.8333, 0.0684], ["N", 0.0, 0.0, 0.0684], ["N", 0.1667, 0.3333, 0.0684], ["N", 0.3333, 0.6667, 0.0684], ["N", 0.3333, 0.1667, 0.0684], ["N", 0.5, 0.5, 0.0684], ["N", 0.6667, 0.8333, 0.0684], ["N", 0.5, 0.0, 0.0684], ["N", 0.6667, 0.3333, 0.0684], ["N", 0.8333, 0.6667, 0.0684], ["N", 0.8333, 0.1667, 0.0684], ["Ga", 0.0, 0.5, 0.1098], ["Ga", 0.1667, 0.8333, 0.1098], ["Ga", 0.0, 0.0, 0.1098], ["Ga", 0.1667, 0.3333, 0.1098], ["Ga", 0.3333, 0.6667, 0.1098], ["Ga", 0.3333, 0.1667, 0.1098], ["Ga", 0.5, 0.5, 0.1098], ["Ga", 0.6667, 0.8333, 0.1098], ["Ga", 0.5, 0.0, 0.1098], ["Ga", 0.6667, 0.3333, 0.1098], ["Ga", 0.8333, 0.6667, 0.1098], ["Ga", 0.8333, 0.1667, 0.1098], ["N", 0.1667, 0.6667, 0.1233], ["N", 0.3333, 1.0, 0.1233], ["N", 0.1667, 0.1667, 0.1233], ["N", 0.3333, 0.5, 0.1233], ["N", 0.5, 0.8333, 0.1233], ["N", 0.5, 0.3333, 0.1233], ["N", 0.6667, 0.6667, 0.1233], ["N", 0.8333, 1.0, 0.1233], ["N", 0.6667, 0.1667, 0.1233], ["N", 0.8333, 0.5, 0.1233], ["N", 0.0, 0.8333, 0.1233], ["N", 1.0, 0.3333, 0.1233], ["Ga", 0.1667, 0.6667, 0.1647], ["Ga", 0.3333, 1.0, 0.1647], ["Ga", 0.1667, 0.1667, 0.1647], ["Ga", 0.3333, 0.5, 0.1647], ["Ga", 0.5, 0.8333, 0.1647], ["Ga", 0.5, 0.3333, 0.1647], ["Ga", 0.6667, 0.6667, 0.1647], ["Ga", 0.8333, 1.0, 0.1647], ["Ga", 0.6667, 0.1667, 0.1647], ["Ga", 0.8333, 0.5, 0.1647], ["Ga", 0.0, 0.8333, 0.1647], ["Ga", 1.0, 0.3333, 0.1647], ["N", 0.0, 0.5, 0.1783], ["N", 0.1667, 0.8333, 0.1783], ["N", 0.0, 0.0, 0.1783], ["N", 0.1667, 0.3333, 0.1783], ["N", 0.3333, 0.6667, 0.1783], ["N", 0.3333, 0.1667, 0.1783], ["N", 0.5, 0.5, 0.1783], ["N", 0.6667, 0.8333, 0.1783], ["N", 0.5, 0.0, 0.1783], ["N", 0.6667, 0.3333, 0.1783], ["N", 0.8333, 0.6667, 0.1783], ["N", 0.8333, 0.1667, 0.1783], ["Ga", 0.0, 0.5, 0.2196], ["Ga", 0.1667, 0.8333, 0.2196], ["Ga", 0.0, 0.0, 0.2196], ["Ga", 0.1667, 0.3333, 0.2196], ["Ga", 0.3333, 0.6667, 0.2196], ["Ga", 0.3333, 0.1667, 0.2196], ["Ga", 0.5, 0.5, 0.2196], ["Ga", 0.6667, 0.8333, 0.2196], ["Ga", 0.5, 0.0, 0.2196], ["Ga", 0.6667, 0.3333, 0.2196], ["Ga", 0.8333, 0.6667, 0.2196], ["Ga", 0.8333, 0.1667, 0.2196], ["N", 0.1667, 0.6667, 0.2332], ["N", 0.3333, 1.0, 0.2332], ["N", 0.1667, 0.1667, 0.2332], ["N", 0.3333, 0.5, 0.2332], ["N", 0.5, 0.8333, 0.2332], ["N", 0.5, 0.3333, 0.2332], ["N", 0.6667, 0.6667, 0.2332], ["N", 0.8333, 1.0, 0.2332], ["N", 0.6667, 0.1667, 0.2332], ["N", 0.8333, 0.5, 0.2332], ["N", 0.0, 0.8333, 0.2332], ["N", 1.0, 0.3333, 0.2332], ["H", 0.3333, 1.0, 0.2547], ["H", 0.1667, 0.1667, 0.2547], ["H", 0.3333, 0.5, 0.2547], ["H", 0.5, 0.8333, 0.2547], ["H", 0.6667, 0.6667, 0.2547], ["H", 0.6667, 0.1667, 0.2547], ["H", 0.8333, 0.5, 0.2547], ["H", 0.0, 0.8333, 0.2547], ["H", 1.0, 0.3333, 0.2547], ["O", 0.1012, 0.2363, 0.8954], ["Mg", 0.4237, 0.3225, 0.7675], ["La", 0.8021, 0.7703, 0.929], ["La", 0.1848, 0.1349, 0.9264], ["La", 0.5513, 0.888, 0.7395], ["La", 0.903, 0.3546, 0.8176], ["O", 0.1956, 0.8216, 0.9636], ["La", 0.1426, 0.555, 0.7461], ["O", 0.8464, 0.6338, 0.9613], ["O", 0.0982, 0.9434, 0.7185], ["O", 0.6092, 0.3096, 0.6941], ["La", 0.2168, 0.9686, 0.7585], ["Mg", 0.8139, 0.4445, 0.947], ["O", 0.123, 0.7287, 0.7687], ["O", 0.0529, 0.6946, 0.8539], ["O", 0.8147, 0.7152, 0.6307], ["O", 0.0007, 0.4033, 0.8606], ["O", 0.3366, 0.3861, 0.7962], ["O", 0.1736, 0.8447, 0.6335], ["O", 0.9947, 0.9729, 0.9562], ["La", 0.1264, 0.1786, 0.7203], ["O", 0.5181, 0.4916, 0.9616], ["O", 0.8433, 0.2655, 0.7002], ["O", 0.3721, 0.0194, 0.6813], ["O", 0.3903, 0.3045, 0.8546], ["O", 0.5128, 0.8305, 0.6912], ["O", 0.9948, 0.007, 0.6304], ["O", 0.0463, 0.9653, 0.8617], ["O", 0.2521, 0.3341, 0.6842], ["O", 0.8769, 0.4236, 0.7515], ["La", 0.851, 0.6108, 0.7691], ["O", 0.4488, 0.0271, 0.7437], ["O", 0.671, 0.698, 0.6826], ["La", 0.683, 0.0309, 0.9338], ["O", 0.01, 0.5146, 0.9611], ["O", 0.9387, 0.8175, 0.7972], ["La", 0.5685, 0.7887, 0.8665], ["O", 0.8459, 0.3804, 0.9117], ["O", 0.8382, 0.5224, 0.8118], ["O", 0.061, 0.3062, 0.7488], ["Mg", 0.4487, 0.1545, 0.7132], ["O", 0.5622, 0.6254, 0.9022], ["O", 0.0338, 0.2043, 0.8219], ["La", 0.4235, 0.5772, 0.6973], ["O", 0.6096, 0.6262, 0.8323], ["Mg", 0.7874, 0.4025, 0.7139], ["La", 0.4824, 0.6267, 0.7926], ["O", 0.3928, 0.625, 0.7425], ["O", 0.6534, 0.303, 0.9638], ["Mg", 0.3216, 0.3406, 0.6459], ["O", 0.5036, 0.9495, 0.6316], ["Mg", 0.8629, 0.2437, 0.7423], ["O", 0.4569, 0.2851, 0.9099], ["O", 0.6583, 0.2204, 0.8323], ["O", 0.3405, 0.2198, 0.7335], ["O", 0.7818, 0.9315, 0.9003], ["La", 0.4758, 0.1224, 0.8769], ["O", 0.3319, 0.9768, 0.8363], ["O", 0.1735, 0.3593, 0.6295], ["La", 0.0344, 0.3663, 0.9271], ["O", 0.3609, 0.655, 0.8408], ["Mg", 0.5022, 0.3171, 0.9491], ["La", 0.2258, 0.1233, 0.8256], ["O", 0.5545, 0.9772, 0.8901], ["La", 0.1531, 0.003, 0.6613], ["La", 0.8599, 0.7294, 0.8422], ["Mg", 0.3382, 0.9778, 0.9452], ["La", 0.0352, 0.3706, 0.6641], ["La", 0.8472, 0.7986, 0.7158], ["O", 0.6438, 0.8133, 0.9587], ["O", 0.8484, 0.5965, 0.7065], ["La", 0.2275, 0.4354, 0.8615], ["O", 0.7603, 0.919, 0.8346], ["O", 0.2709, 0.9857, 0.9064], ["La", 0.9198, 0.0886, 0.8656], ["O", 0.1328, 0.4928, 0.7962], ["O", 0.9699, 0.7095, 0.9077], ["Mg", 0.1187, 0.8484, 0.882], ["O", 0.4965, 0.977, 0.9613], ["O", 0.4983, 0.5007, 0.6344], ["O", 0.8208, 0.1497, 0.6354], ["O", 0.2557, 0.5386, 0.9049], ["La", 0.5901, 0.402, 0.8231], ["O", 0.2134, 0.5817, 0.6913], ["O", 0.7433, 0.0968, 0.7689], ["La", 0.4105, 0.5948, 0.9403], ["La", 0.214, 0.7246, 0.8189], ["Mg", 0.0366, 0.6933, 0.9448], ["La", 0.8698, 0.9834, 0.7891], ["La", 0.7761, 0.9067, 0.6506], ["O", 0.6609, 0.3251, 0.6321], ["La", 0.534, 0.0611, 0.7976], ["O", 0.7238, 0.4994, 0.8673], ["O", 0.7214, 0.818, 0.7546], ["O", 0.4096, 0.1754, 0.7928], ["Mg", 0.5468, 0.4504, 0.8862], ["Mg", 0.9076, 0.52, 0.8809], ["O", 0.4433, 0.8244, 0.7886], ["La", 0.711, 0.5261, 0.6603], ["O", 0.338, 0.1451, 0.9622], ["O", 0.9964, 0.5051, 0.6347], ["O", 0.9244, 0.996, 0.6867], ["O", 0.2073, 0.357, 0.9582], ["La", 0.3211, 0.8057, 0.6648], ["O", 0.3148, 0.173, 0.6323], ["O", 0.607, 0.4896, 0.7745], ["La", 0.6302, 0.1537, 0.6623], ["O", 0.8689, 0.1861, 0.96], ["O", 0.1125, 0.1038, 0.7748], ["Mg", 0.142, 0.31, 0.7871]]}, "structure_after_r2scan": {"lattice_angstrom": [[9.567, 5.524, 0.0], [-9.567, 5.524, 0.0], [0.0, 0.0, 47.302]], "sites_fractional": [["Ga", 0.995, 0.5021, 0.5965], ["Ga", 0.1663, 0.8392, 0.5954], ["Ga", 0.0028, 0.0044, 0.5927], ["Ga", 0.1599, 0.3342, 0.592], ["Ga", 0.3286, 0.6629, 0.5854], ["Ga", 0.3324, 0.1713, 0.5942], ["Ga", 0.4998, 0.5019, 0.5949], ["Ga", 0.664, 0.8314, 0.5831], ["Ga", 0.4988, 0.9983, 0.595], ["Ga", 0.6649, 0.3361, 0.594], ["Ga", 0.8351, 0.6784, 0.5941], ["Ga", 0.8301, 0.1711, 0.5965], ["N", 0.1642, 0.6697, 0.5806], ["N", 0.335, 0.0033, 0.5808], ["N", 0.166, 0.1707, 0.5787], ["N", 0.3338, 0.4998, 0.5785], ["N", 0.4961, 0.8323, 0.578], ["N", 0.499, 0.3366, 0.5798], ["N", 0.6627, 0.6641, 0.5781], ["N", 0.8305, 0.003, 0.5799], ["N", 0.6638, 0.1664, 0.5806], ["N", 0.8323, 0.5072, 0.5808], ["N", 0.0029, 0.838, 0.5792], ["N", 0.9925, 0.335, 0.58], ["Ga", 0.1629, 0.6668, 0.5383], ["Ga", 0.3334, 0.001, 0.5394], ["Ga", 0.1675, 0.1673, 0.5383], ["Ga", 0.3339, 0.4978, 0.5375], ["Ga", 0.4986, 0.835, 0.5363], ["Ga", 0.4999, 0.3331, 0.539], ["Ga", 0.6662, 0.6629, 0.5372], ["Ga", 0.8366, 0.0043, 0.5378], ["Ga", 0.6667, 0.1672, 0.5394], ["Ga", 0.8331, 0.5007, 0.5395], ["Ga", 0.0006, 0.8338, 0.5386], ["Ga", 0.9982, 0.3337, 0.5391], ["N", 0.0, 0.5, 0.5247], ["N", 0.1667, 0.8333, 0.5247], ["N", 0.0, 0.0, 0.5247], ["N", 0.1667, 0.3333, 0.5247], ["N", 0.3333, 0.6667, 0.5247], ["N", 0.3333, 0.1667, 0.5247], ["N", 0.5, 0.5, 0.5247], ["N", 0.6667, 0.8333, 0.5247], ["N", 0.5, 0.0, 0.5247], ["N", 0.6667, 0.3333, 0.5247], ["N", 0.8333, 0.6667, 0.5247], ["N", 0.8333, 0.1667, 0.5247], ["Ga", 0.0, 0.5, 0.4833], ["Ga", 0.1667, 0.8333, 0.4833], ["Ga", 0.0, 0.0, 0.4833], ["Ga", 0.1667, 0.3333, 0.4833], ["Ga", 0.3333, 0.6667, 0.4833], ["Ga", 0.3333, 0.1667, 0.4833], ["Ga", 0.5, 0.5, 0.4833], ["Ga", 0.6667, 0.8333, 0.4833], ["Ga", 0.5, 0.0, 0.4833], ["Ga", 0.6667, 0.3333, 0.4833], ["Ga", 0.8333, 0.6667, 0.4833], ["Ga", 0.8333, 0.1667, 0.4833], ["N", 0.1667, 0.6667, 0.4698], ["N", 0.3333, 1.0, 0.4698], ["N", 0.1667, 0.1667, 0.4698], ["N", 0.3333, 0.5, 0.4698], ["N", 0.5, 0.8333, 0.4698], ["N", 0.5, 0.3333, 0.4698], ["N", 0.6667, 0.6667, 0.4698], ["N", 0.8333, 1.0, 0.4698], ["N", 0.6667, 0.1667, 0.4698], ["N", 0.8333, 0.5, 0.4698], ["N", 0.0, 0.8333, 0.4698], ["N", 1.0, 0.3333, 0.4698], ["Ga", 0.1667, 0.6667, 0.4284], ["Ga", 0.3333, 1.0, 0.4284], ["Ga", 0.1667, 0.1667, 0.4284], ["Ga", 0.3333, 0.5, 0.4284], ["Ga", 0.5, 0.8333, 0.4284], ["Ga", 0.5, 0.3333, 0.4284], ["Ga", 0.6667, 0.6667, 0.4284], ["Ga", 0.8333, 1.0, 0.4284], ["Ga", 0.6667, 0.1667, 0.4284], ["Ga", 0.8333, 0.5, 0.4284], ["Ga", 0.0, 0.8333, 0.4284], ["Ga", 1.0, 0.3333, 0.4284], ["N", 0.0, 0.5, 0.4149], ["N", 0.1667, 0.8333, 0.4149], ["N", 0.0, 0.0, 0.4149], ["N", 0.1667, 0.3333, 0.4149], ["N", 0.3333, 0.6667, 0.4149], ["N", 0.3333, 0.1667, 0.4149], ["N", 0.5, 0.5, 0.4149], ["N", 0.6667, 0.8333, 0.4149], ["N", 0.5, 0.0, 0.4149], ["N", 0.6667, 0.3333, 0.4149], ["N", 0.8333, 0.6667, 0.4149], ["N", 0.8333, 0.1667, 0.4149], ["Ga", 0.0, 0.5, 0.3735], ["Ga", 0.1667, 0.8333, 0.3735], ["Ga", 0.0, 0.0, 0.3735], ["Ga", 0.1667, 0.3333, 0.3735], ["Ga", 0.3333, 0.6667, 0.3735], ["Ga", 0.3333, 0.1667, 0.3735], ["Ga", 0.5, 0.5, 0.3735], ["Ga", 0.6667, 0.8333, 0.3735], ["Ga", 0.5, 0.0, 0.3735], ["Ga", 0.6667, 0.3333, 0.3735], ["Ga", 0.8333, 0.6667, 0.3735], ["Ga", 0.8333, 0.1667, 0.3735], ["N", 0.1667, 0.6667, 0.36], ["N", 0.3333, 1.0, 0.36], ["N", 0.1667, 0.1667, 0.36], ["N", 0.3333, 0.5, 0.36], ["N", 0.5, 0.8333, 0.36], ["N", 0.5, 0.3333, 0.36], ["N", 0.6667, 0.6667, 0.36], ["N", 0.8333, 1.0, 0.36], ["N", 0.6667, 0.1667, 0.36], ["N", 0.8333, 0.5, 0.36], ["N", 0.0, 0.8333, 0.36], ["N", 1.0, 0.3333, 0.36], ["H", 0.3333, 1.0, 0.3384], ["H", 0.1667, 0.1667, 0.3384], ["H", 0.3333, 0.5, 0.3384], ["H", 0.5, 0.8333, 0.3384], ["H", 0.6667, 0.6667, 0.3384], ["H", 0.6667, 0.1667, 0.3384], ["H", 0.8333, 0.5, 0.3384], ["H", 0.0, 0.8333, 0.3384], ["H", 1.0, 0.3333, 0.3384], ["Ga", 0.0025, 0.5, 0.0003], ["Ga", 0.1707, 0.8347, 0.0013], ["Ga", 0.9989, 0.9947, 0.9953], ["Ga", 0.1712, 0.3335, 0.9968], ["Ga", 0.3337, 0.6673, 0.0097], ["Ga", 0.3309, 0.1618, 0.001], ["Ga", 0.5077, 0.4993, 0.0006], ["Ga", 0.6671, 0.8311, 0.9982], ["Ga", 0.5008, 0.9989, 0.0], ["Ga", 0.6647, 0.3245, 0.0017], ["Ga", 0.8352, 0.661, 0.0001], ["Ga", 0.8415, 0.1703, 0.9984], ["N", 0.1662, 0.6654, 0.0153], ["N", 0.3367, 0.9995, 0.0148], ["N", 0.1632, 0.164, 0.012], ["N", 0.3377, 0.4999, 0.0133], ["N", 0.5033, 0.8332, 0.0143], ["N", 0.4987, 0.3297, 0.0144], ["N", 0.6714, 0.6681, 0.0134], ["N", 0.8349, 0.9981, 0.0116], ["N", 0.6705, 0.1606, 0.014], ["N", 0.8334, 0.4944, 0.0143], ["N", 0.0008, 0.8319, 0.0129], ["N", 0.0078, 0.3359, 0.013], ["Ga", 0.1639, 0.6665, 0.0563], ["Ga", 0.3342, 0.0005, 0.0553], ["Ga", 0.1647, 0.1655, 0.0536], ["Ga", 0.3333, 0.4967, 0.0554], ["Ga", 0.5036, 0.8365, 0.0558], ["Ga", 0.4997, 0.3324, 0.0551], ["Ga", 0.6679, 0.6677, 0.0545], ["Ga", 0.8345, 0.0002, 0.0533], ["Ga", 0.6679, 0.166, 0.0547], ["Ga", 0.8331, 0.4995, 0.055], ["Ga", 0.9994, 0.8342, 0.0541], ["Ga", 0.0009, 0.3333, 0.0541], ["N", 0.0, 0.5, 0.0684], ["N", 0.1667, 0.8333, 0.0684], ["N", 0.0, 0.0, 0.0684], ["N", 0.1667, 0.3333, 0.0684], ["N", 0.3333, 0.6667, 0.0684], ["N", 0.3333, 0.1667, 0.0684], ["N", 0.5, 0.5, 0.0684], ["N", 0.6667, 0.8333, 0.0684], ["N", 0.5, 0.0, 0.0684], ["N", 0.6667, 0.3333, 0.0684], ["N", 0.8333, 0.6667, 0.0684], ["N", 0.8333, 0.1667, 0.0684], ["Ga", 0.0, 0.5, 0.1098], ["Ga", 0.1667, 0.8333, 0.1098], ["Ga", 0.0, 0.0, 0.1098], ["Ga", 0.1667, 0.3333, 0.1098], ["Ga", 0.3333, 0.6667, 0.1098], ["Ga", 0.3333, 0.1667, 0.1098], ["Ga", 0.5, 0.5, 0.1098], ["Ga", 0.6667, 0.8333, 0.1098], ["Ga", 0.5, 0.0, 0.1098], ["Ga", 0.6667, 0.3333, 0.1098], ["Ga", 0.8333, 0.6667, 0.1098], ["Ga", 0.8333, 0.1667, 0.1098], ["N", 0.1667, 0.6667, 0.1233], ["N", 0.3333, 1.0, 0.1233], ["N", 0.1667, 0.1667, 0.1233], ["N", 0.3333, 0.5, 0.1233], ["N", 0.5, 0.8333, 0.1233], ["N", 0.5, 0.3333, 0.1233], ["N", 0.6667, 0.6667, 0.1233], ["N", 0.8333, 1.0, 0.1233], ["N", 0.6667, 0.1667, 0.1233], ["N", 0.8333, 0.5, 0.1233], ["N", 0.0, 0.8333, 0.1233], ["N", 1.0, 0.3333, 0.1233], ["Ga", 0.1667, 0.6667, 0.1647], ["Ga", 0.3333, 1.0, 0.1647], ["Ga", 0.1667, 0.1667, 0.1647], ["Ga", 0.3333, 0.5, 0.1647], ["Ga", 0.5, 0.8333, 0.1647], ["Ga", 0.5, 0.3333, 0.1647], ["Ga", 0.6667, 0.6667, 0.1647], ["Ga", 0.8333, 1.0, 0.1647], ["Ga", 0.6667, 0.1667, 0.1647], ["Ga", 0.8333, 0.5, 0.1647], ["Ga", 0.0, 0.8333, 0.1647], ["Ga", 1.0, 0.3333, 0.1647], ["N", 0.0, 0.5, 0.1783], ["N", 0.1667, 0.8333, 0.1783], ["N", 0.0, 0.0, 0.1783], ["N", 0.1667, 0.3333, 0.1783], ["N", 0.3333, 0.6667, 0.1783], ["N", 0.3333, 0.1667, 0.1783], ["N", 0.5, 0.5, 0.1783], ["N", 0.6667, 0.8333, 0.1783], ["N", 0.5, 0.0, 0.1783], ["N", 0.6667, 0.3333, 0.1783], ["N", 0.8333, 0.6667, 0.1783], ["N", 0.8333, 0.1667, 0.1783], ["Ga", 0.0, 0.5, 0.2196], ["Ga", 0.1667, 0.8333, 0.2196], ["Ga", 0.0, 0.0, 0.2196], ["Ga", 0.1667, 0.3333, 0.2196], ["Ga", 0.3333, 0.6667, 0.2196], ["Ga", 0.3333, 0.1667, 0.2196], ["Ga", 0.5, 0.5, 0.2196], ["Ga", 0.6667, 0.8333, 0.2196], ["Ga", 0.5, 0.0, 0.2196], ["Ga", 0.6667, 0.3333, 0.2196], ["Ga", 0.8333, 0.6667, 0.2196], ["Ga", 0.8333, 0.1667, 0.2196], ["N", 0.1667, 0.6667, 0.2332], ["N", 0.3333, 1.0, 0.2332], ["N", 0.1667, 0.1667, 0.2332], ["N", 0.3333, 0.5, 0.2332], ["N", 0.5, 0.8333, 0.2332], ["N", 0.5, 0.3333, 0.2332], ["N", 0.6667, 0.6667, 0.2332], ["N", 0.8333, 1.0, 0.2332], ["N", 0.6667, 0.1667, 0.2332], ["N", 0.8333, 0.5, 0.2332], ["N", 0.0, 0.8333, 0.2332], ["N", 1.0, 0.3333, 0.2332], ["H", 0.3333, 1.0, 0.2547], ["H", 0.1667, 0.1667, 0.2547], ["H", 0.3333, 0.5, 0.2547], ["H", 0.5, 0.8333, 0.2547], ["H", 0.6667, 0.6667, 0.2547], ["H", 0.6667, 0.1667, 0.2547], ["H", 0.8333, 0.5, 0.2547], ["H", 0.0, 0.8333, 0.2547], ["H", 1.0, 0.3333, 0.2547], ["O", 0.0981, 0.2479, 0.895], ["Mg", 0.4147, 0.3358, 0.7681], ["La", 0.7964, 0.7741, 0.9283], ["La", 0.1821, 0.1416, 0.925], ["La", 0.5451, 0.8989, 0.7406], ["La", 0.8935, 0.3637, 0.8158], ["O", 0.19, 0.8292, 0.9637], ["La", 0.1361, 0.5689, 0.7458], ["O", 0.8416, 0.6389, 0.9616], ["O", 0.0986, 0.9587, 0.7173], ["O", 0.6042, 0.3227, 0.6936], ["La", 0.2131, 0.983, 0.7585], ["Mg", 0.8107, 0.4514, 0.9473], ["O", 0.1169, 0.7428, 0.7683], ["O", 0.0465, 0.7073, 0.8545], ["O", 0.8119, 0.7232, 0.63], ["O", 0.992, 0.4136, 0.8592], ["O", 0.3263, 0.3933, 0.7988], ["O", 0.1723, 0.8528, 0.6338], ["O", 0.9935, 0.9788, 0.9563], ["La", 0.12, 0.1914, 0.7205], ["O", 0.5147, 0.4942, 0.9621], ["O", 0.8358, 0.2767, 0.7003], ["O", 0.3727, 0.0305, 0.6812], ["O", 0.3875, 0.3102, 0.8553], ["O", 0.5045, 0.8382, 0.6926], ["O", 0.9958, 0.0156, 0.6305], ["O", 0.0421, 0.9809, 0.863], ["O", 0.248, 0.3443, 0.6838], ["O", 0.8683, 0.4372, 0.7519], ["La", 0.8417, 0.626, 0.7693], ["O", 0.4463, 0.0433, 0.744], ["O", 0.6674, 0.7109, 0.6821], ["La", 0.6779, 0.0337, 0.9338], ["O", 0.008, 0.5226, 0.9616], ["O", 0.9385, 0.8347, 0.7983], ["La", 0.5617, 0.7978, 0.8666], ["O", 0.8507, 0.4004, 0.9117], ["O", 0.834, 0.5371, 0.8116], ["O", 0.0536, 0.3207, 0.7487], ["Mg", 0.4443, 0.1694, 0.7133], ["O", 0.5579, 0.633, 0.9024], ["O", 0.0254, 0.2154, 0.8219], ["La", 0.4204, 0.5865, 0.6988], ["O", 0.598, 0.6367, 0.8336], ["Mg", 0.7819, 0.4163, 0.7139], ["La", 0.4651, 0.6349, 0.7942], ["O", 0.3856, 0.6338, 0.7434], ["O", 0.6507, 0.3061, 0.9636], ["Mg", 0.3213, 0.3519, 0.6459], ["O", 0.5072, 0.9525, 0.632], ["Mg", 0.855, 0.2572, 0.7427], ["O", 0.4541, 0.2945, 0.9102], ["O", 0.653, 0.2342, 0.8327], ["O", 0.3372, 0.2376, 0.7333], ["O", 0.7757, 0.9363, 0.9005], ["La", 0.4715, 0.1332, 0.8763], ["O", 0.3259, 0.9885, 0.8363], ["O", 0.1733, 0.3696, 0.6291], ["La", 0.0319, 0.3751, 0.9269], ["O", 0.3522, 0.6694, 0.841], ["Mg", 0.4987, 0.3207, 0.9491], ["La", 0.2198, 0.1361, 0.8258], ["O", 0.5555, 0.9923, 0.8905], ["La", 0.1557, 0.0152, 0.6618], ["La", 0.8539, 0.7446, 0.8427], ["Mg", 0.3341, 0.9834, 0.9449], ["La", 0.0329, 0.377, 0.6644], ["La", 0.8457, 0.8135, 0.715], ["O", 0.6405, 0.8177, 0.9592], ["O", 0.8426, 0.6093, 0.7057], ["La", 0.2159, 0.4464, 0.8594], ["O", 0.7551, 0.9296, 0.8352], ["O", 0.2686, 0.994, 0.9064], ["La", 0.9115, 0.1009, 0.8658], ["O", 0.1319, 0.5065, 0.7963], ["O", 0.9679, 0.7271, 0.9082], ["Mg", 0.1147, 0.8614, 0.8821], ["O", 0.4904, 0.9792, 0.9616], ["O", 0.4969, 0.51, 0.6336], ["O", 0.8203, 0.1591, 0.6353], ["O", 0.2504, 0.5472, 0.9049], ["La", 0.5846, 0.4165, 0.8232], ["O", 0.2077, 0.5904, 0.6917], ["O", 0.7405, 0.1154, 0.7708], ["La", 0.4078, 0.598, 0.9395], ["La", 0.2015, 0.737, 0.8188], ["Mg", 0.0319, 0.7015, 0.9445], ["La", 0.8648, 0.9979, 0.7894], ["La", 0.7741, 0.918, 0.6504], ["O", 0.662, 0.3345, 0.6324], ["La", 0.5263, 0.0739, 0.798], ["O", 0.7206, 0.5151, 0.8679], ["O", 0.7241, 0.8378, 0.7535], ["O", 0.4024, 0.1884, 0.7928], ["Mg", 0.5403, 0.4589, 0.8859], ["Mg", 0.9044, 0.5314, 0.8797], ["O", 0.4364, 0.8376, 0.7885], ["La", 0.7058, 0.5363, 0.6604], ["O", 0.334, 0.1502, 0.9623], ["O", 0.9977, 0.5119, 0.6345], ["O", 0.9192, 0.0129, 0.6867], ["O", 0.2023, 0.3619, 0.9584], ["La", 0.319, 0.8125, 0.6653], ["O", 0.3167, 0.1846, 0.6323], ["O", 0.597, 0.5043, 0.775], ["La", 0.6275, 0.1634, 0.6631], ["O", 0.864, 0.1929, 0.96], ["O", 0.1069, 0.1201, 0.7737], ["Mg", 0.1349, 0.321, 0.7869]]}, "definitions": "The barrier for holes is the channel's valence edge less the insulator's, and that for electrons is the insulator's conduction edge less the channel's. By our own rule, the glass's valence edge passes over one filled level for every 20 anions, which in oxides usually puts it 0.2 to 0.7 eV under the highest, and with nitrogen can put it further. Its conduction edge passes over up to as many empty levels that are spread over fewer than ten atoms.", "run_times": ["r²SCAN and HSE06 on the channel's crystal (4 atoms): 11 s on 16 vCPUs (Intel Xeon).", "melt, quench and vibrations of the glass with PET-MAD, 6 runs (101 atoms): 1,826 to 1,907 s each on 4 vCPUs (AMD EPYC).", "r²SCAN relaxation of the glass in the DFT code, 6 runs (101 atoms): 114 to 884 s each on 16 vCPUs (AMD EPYC, Intel Xeon).", "levels of the glass in the DFT code, once with HSE06 and twice with dielectric-dependent PBE0, 6 runs (101 atoms): 288 to 979 s each on 16 vCPUs (AMD EPYC, Intel Xeon).", "melt and quench of the insulator on the channel with PET-MAD, 10 runs (278 atoms): 1,126 to 1,823 s each on 16 vCPUs (AMD EPYC, Intel Xeon).", "r²SCAN relaxation of the stack in the DFT code, 10 runs (368 atoms): 486 to 1,541 s each on 16 vCPUs (Intel Xeon)."]}